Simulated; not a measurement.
{"formula": "MgAsSe3", "space_group": "R-3", "property": "electric field gradients and quadrupole couplings", "method": {"name": "r²SCAN+rVV10", "program": "dft", "known_error": "In our tests on 74 crystals, 83 quadrupole couplings of various elements lay typically 10% from the measured ones, and within 25% four times in five, though small ones can be far off."}, "notes": ["The gradients are for atoms at rest. Vzz is the tensor's principal value of largest size. A coupling is the size of eQVzz/h, for the isotope's tabulated quadrupole moment Q (Stone, IAEA, INDC(NDS)-0833, 2021).", "The remaining notes are on the crystal's structure and ground state.", "The gap in r²SCAN+rVV10 is typically 20 to 30% too narrow, by our tests."], "structure": {"cell": {"a": 6.5, "c": 20.369}, "sites": [["Mg", "6c", 0, 0, 0.1672], ["As", "6c", 0, 0, 0.4405], ["Se", "18f", 0.0018, 0.3468, 0.5861]], "relaxed_in": "r²SCAN+rVV10", "starting_structure": "a calculated one from the Alexandria database"}, "values": {"sites": {"Mg": {"Vzz_1e21_V_per_m2": -0.28, "asymmetry": 0.0, "isotope": "25Mg", "quadrupole_coupling_size_MHz": 1.36, "highest_NQR_line_MHz": 0.407}, "As": {"Vzz_1e21_V_per_m2": -0.25, "asymmetry": 0.0, "Vzz_axis": "along c (towards a neighbouring As)", "isotope": "75As", "quadrupole_coupling_size_MHz": 1.85, "highest_NQR_line_MHz": 0.926}, "Se": {"Vzz_1e21_V_per_m2": 50.7, "asymmetry": 0.06}}}, "ground_state": {"method": "r²SCAN+rVV10", "program": "dft", "energy_above_hull_meV_per_atom": 53, "magnetic_order": "none"}, "notes_on_the_results": {"notes": ["By Löwdin's projections, As's p orbital along the axis of Vzz holds 1.01 electrons, and the two across it 0.97 each on average. These counts move charge from anions to cations, so they compare only between sites with like neighbours, and to about 0.03 electron. In our tests an imbalance of under 0.2 electron followed the gradient poorly."]}, "run_times": {"this_property": ["r²SCAN+rVV10 single point with electric field gradients (10 atoms, 196 k-points): 23 s on 4 vCPUs (Intel Xeon).", "r²SCAN+rVV10 single point (10 atoms, 196 k-points): 25 s on 4 vCPUs (AMD EPYC).", "Together these used 3.2 vCPU-minutes."]}}